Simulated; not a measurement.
{"formula": "Cu4SiP8", "space_group": "I4_1/a", "property": "point defect", "of": {"defect": "S on P's site", "site": ["P", "16f", 0.0886, 0.1356, 0.3715]}, "method": {"name": "DD-RSH-CAM supercell at one k-point, with the atoms held where r²SCAN left them after a search in PBEsol, and corrected for its size", "program": "VASP 6.6.1, with our DFT code for the band gap and the permittivities, our DFT code for the step to the valence-band top, and pydefect 0.10.1 for the correction", "known_error": "Seventeen donors' levels were 0.19 eV from measured ones on average, but the six deeper than 0.1 eV were 0.4 off and the worst 1.7. Any check of this hybrid's levels against measurement, here or in the notes, used r²SCAN's step from the supercell's highest filled level to the valence-band top. None was repeated with the hybrid's own step, which is used here. That step is calculated in our DFT code, and is taken to be the same in VASP."}, "notes": ["Charges from +1 to −1 were calculated, in a supercell of 78 atoms whose images lie 12.1 Å apart. There, at one mean-value k-point, away from Γ, VASP relaxed twelve defect structures with PBEsol, and then, with r²SCAN, the best at each charge that the defect held. A relaxation stops, often at its first step in the second functional, once it is predicted to gain under 4 meV more in the first or 8 meV in the second, and that gain is counted. One that runs out of steps may have up to 50 meV left. The size correction (after Kumagai and Oba) uses a static permittivity of 15.1 to 15.5 by axis. Of two sites it is on the one that is lowest at a charge of +1, by 0.58 eV in PBEsol. Its other charges were started only there, and on another site its levels may differ.", "Only the nearest neighbours are listed, so longer bonds may be left out.", "The remaining notes are on the crystal's structure and ground state.", "The gap in r²SCAN is typically 20 to 30% too narrow, by our tests."], "caution": "Some of these results are doubtful; see the notes after them.", "values": {"host_band_gap_eV": 1.78, "stable_charges": [1, 0, -1], "transition_levels": [{"charges": "+1/0", "above_valence_band_eV": 1.27, "below_conduction_band_eV": 0.51}, {"charges": "0/-1", "above_valence_band_eV": 1.31, "below_conduction_band_eV": 0.47}]}, "structure": {"origin_choice": 2, "cell": {"a": 12.182, "c": 5.7}, "sites": [["Cu", "16f", 0.0121, 0.0481, 0.6893], ["Si", "4a", 0, 0.25, 0.125], ["P", "16f", 0.0886, 0.1356, 0.3715], ["P", "16f", 0.1536, 0.4776, 0.1041]], "relaxed_in": "r²SCAN", "starting_structure": "a calculated one from the Materials Project"}, "ground_state": {"method": "r²SCAN", "program": "our DFT code", "energy_above_hull_meV_per_atom": 8, "magnetic_order": "none"}, "notes_on_the_results": {"notes": ["VASP then ran DD-RSH-CAM on three of the defect's structures and on the perfect cell, with the atoms held. Those are the states that were stable in r²SCAN or might become so, and the hybrid hasn't tested any other charge. The valence-band top is the perfect cell's highest level, moved by DD-RSH-CAM's own step from its k-point to the true top, and the gap of 1.8 eV is DD-RSH-CAM's by our DFT code. The step from the perfect cell's highest filled level to the valence-band top is 0.25 eV, by two DD-RSH-CAM runs in our DFT code on r²SCAN's structures: the perfect supercell at its one k-point, and the crystal's own cell on a k-mesh. Having only one k-point shifts that level, usually downwards through the exact exchange, and counting the step from it cancels that error. DD-RSH-CAM's share of exact exchange falls from 100% at short range to 7% at long range, which is the inverse of the crystal's electronic permittivity, and is half way between at 0.4 Å. In our tests DD-RSH-CAM gives Cu₂O its measured gap, but makes those of CuCl, CuBr and CuI 0.5 to 0.8 eV too wide.", "As the Fermi level rises through the gap, the defect's charge goes from +1 to 0, then −1. (+1/0) lies 1.27 eV above the valence-band top and 0.51 eV below the conduction-band bottom. (0/−1) lies 1.31 eV above the valence-band top and 0.47 eV below the conduction-band bottom.", "Counting from the valence-band top, the study from r²SCAN's energies, in HSE06's gap of 1.9 eV, has (+1/0) at 1.27 eV; (0/−1) at 1.48 eV. That puts (+1/0) 0.66 eV and (0/−1) 0.44 eV below HSE06's conduction-band bottom.", "At a charge of +1, it has 1 P at 2.17 Å, 1 Si at 2.27 Å and 2 Cu at 2.34 to 2.41 Å, where P had 1 P at 2.18 Å, 1 Si at 2.25 Å and 3 Cu at 2.30 to 2.58 Å (of which 1 Cu is now 3.12 Å away). At a charge of 0, with one unpaired electron and 70% of the atoms' spin on one P and one S, it has 1 Si at 2.17 Å, 2 Cu at 2.30 Å and 1 P at 2.63 Å, where P had 1 P at 2.18 Å, 1 Si at 2.25 Å and 3 Cu at 2.30 to 2.58 Å (of which 1 Cu is now 3.04 Å away). At a charge of −1, it has 1 Si at 2.12 Å and 2 Cu at 2.27 Å, where P had 1 P at 2.18 Å, 1 Si at 2.25 Å and 3 Cu at 2.30 to 2.58 Å (of which 1 Cu is now 3.28 Å away and 1 P is now 2.91 Å away), and lies 0.7 Å off the site.", "The charge 0 is stable by only 0.02 eV, which is within this method's error, so it may not be stable at all."]}, "run_times": {"this_property": ["Our DFT code, r²SCAN DFPT permittivity and Born charges with their ground state (26 atoms, 45 k-points, further k-points of its own for the field's response): 42 s on 16 vCPUs (AMD EPYC).", "Our DFT code, RPA@r²SCAN dielectric matrix at one q-point with its ground state (26 atoms, 3 k-points, 1,764 empty bands, 150 eV screening cutoff): 94 s on 16 vCPUs (AMD EPYC).", "Our DFT code, DD-RSH-CAM single point (26 atoms, 45 k-points): 4.3 min on 16 vCPUs (AMD EPYC).", "Our DFT code, DD-RSH-CAM's screened stand-in single point with band energies (26 atoms, 45 k-points, bands at 4 k-points): 6.2 min on 16 vCPUs (AMD EPYC).", "Our DFT code, r²SCAN single point (26 atoms, 24 k-points): 16 s on 4 vCPUs (AMD EPYC).", "Our DFT code, HSE06 single point with band energies (26 atoms, 45 k-points, bands at 4 k-points): 5.0 min on 16 vCPUs (AMD EPYC).", "Our DFT code, r²SCAN single point with band energies (26 atoms, 45 k-points, bands at 4 k-points): 15 s on 4 vCPUs (AMD EPYC).", "Our DFT code, r²SCAN DFPT Γ-point phonons, permittivity and Born charges with their ground state (26 atoms, 45 k-points, further k-points of its own for the field's response): 1.7 min on 16 vCPUs (AMD EPYC).", "pydefect, finite-size charge corrections, 13 runs: 2 to 3 s each on 4 vCPUs (AMD EPYC), summing to 27 s.", "Our DFT code, DD-RSH-CAM single point of the perfect supercell for the step to the valence-band top (78 atoms, 1 k-point): 43 s on 16 vCPUs (Intel Xeon).", "Our DFT code, DD-RSH-CAM single point with band edges for the step to the valence-band top (26 atoms, 45 k-points): 2.5 min on 16 vCPUs (Intel Xeon).", "Its runs, timed or not, include those on the perfect crystal, and the semilocal search for the defect's structures."]}}